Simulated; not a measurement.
{"formula": "Sr2In2Ga", "space_group": "C2/m", "property": "orbital make-up of the electronic states", "method": {"name": "r²SCAN, with Löwdin's projections of the states", "program": "our DFT code", "known_error": "In our tests on 61 crystals, our DFT code and VASP agreed within 0.05 eV on a centre and 1 point on a share nine times in ten, but another choice of orbitals often changes a share by 10 to 60% of itself, and typically moves a centre by 0.1 eV, or by 0.3 for an early metal's d and 0.7 for a metal's p."}, "notes": ["Our DFT code projects the states on free atoms' orbitals, made orthogonal by Löwdin's method, and our own script averages over energy, so counts and shares are approximate.", "A shell's centre is the mean energy of the middle 80% of its filled states, over all its element's atoms, and its marks are the means around their 10% and 90% points. Its count includes its share of the bonds, so a formally empty shell has one too.", "Energies are from the Fermi level, and states are counted down to −17 eV. A shell may have gaps between its marks, so its centre is a mean and needn't be a level. Weight in a distant band can pull a mark far out, and the centre too.", "Densities of states are of both spins, and are converged to about 5%, except beside narrow peaks and in dips. Those at the Fermi level are averaged over about 0.1 eV, so beside a steep edge they take in its tail.", "The rest of the states lies in shells that aren't named, such as most elements' outer s, or in no orbital, as between the atoms. Most metals' empty p shells aren't projected on, so their neighbours' counts and shares take in part of that weight.", "The empty d shell of Sr is projected on for the shares, and not for the counts.", "The d shell of Sr is wide enough to take in part of the neighbours' states, so its weight at the Fermi level can be too high.", "These states are calculated without spin–orbit coupling, which would split In 5p."], "structure": {"cell": {"a": 11.916, "b": 4.756, "c": 12.03, "beta": 117.22}, "sites": [["Sr", "4i", 0.0056, 0, 0.3336], ["Sr", "4i", 0.1893, 0, 0.1135], ["In", "4i", 0.3452, 0, 0.4474], ["In", "4i", 0.4798, 0, 0.1159], ["Ga", "4i", 0.2882, 0, 0.661]], "relaxed_in": "r²SCAN", "starting_structure": "a calculated one from the Alexandria database"}, "values": {"filled_shells": {"In 5s": {"electrons_per_atom": 1.3, "centre_eV": -5.31, "lower_mark_eV": -7.6, "upper_mark_eV": -2.3}, "In 5p": {"electrons_per_atom": 2.6, "centre_eV": -1.75, "lower_mark_eV": -5.6, "upper_mark_eV": -0.3}, "Ga 4s": {"electrons_per_atom": 1.2, "centre_eV": -6.23, "lower_mark_eV": -8.3, "upper_mark_eV": -2.9}, "Ga 4p": {"electrons_per_atom": 2.6, "centre_eV": -2.3, "lower_mark_eV": -5.9, "upper_mark_eV": -0.5}}, "states_at_the_fermi_level_per_eV_per_atom": 0.34, "mean_states_per_eV_per_atom_in_ranges_from_the_fermi_level": {"−1.5 to 0 eV": 0.62, "−0.3 to 0 eV": 0.45, "0 to 0.3 eV": 0.31, "0 to 1.5 eV": 0.51}, "shares_at_the_fermi_level_percent": {"In 5p": 45, "Sr 4d": 35, "Ga 4p": 13, "In 5s": 3, "Ga 4s": 1, "the rest": 4}, "states_at_the_fermi_level_per_eV_per_atom_of_its_element": {"Sr 4d": 0.3, "In 5s": 0.023, "In 5p": 0.38, "Ga 4s": 0.011, "Ga 4p": 0.22}}, "ground_state": {"method": "r²SCAN", "program": "our DFT code", "energy_above_hull_meV_per_atom": 30, "magnetic_order": "none"}, "notes_on_the_results": {"notes": ["Within 1.5 eV of the Fermi level the density of states, per eV and atom and averaged over about 0.1 eV, is highest (0.74) at −1.15 eV. It stays above half of that from −1.73 to −0.03 eV, which reaches beyond those 1.5 eV. Within 1.5 eV of the Fermi level it is lowest (0.24) at +0.40 eV."]}, "run_times": {"this_property": ["Our DFT code, r²SCAN single point with density of states, 2 runs (10 atoms, 8×8×8 k-mesh, 15×15×15 k-mesh for the density of states): 1.9 to 2.2 min each on 16 vCPUs (AMD EPYC).", "Of these, the runs added for the analysis of the shells (methods run: r²SCAN) used 35 vCPU-minutes.", "Of these, the runs added for the analysis of the Fermi level (methods run: r²SCAN) used 31 vCPU-minutes.", "A calculation may also rest on runs that weren't added for it."]}}